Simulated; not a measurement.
{"formula": "C2H5KN3O4PS", "space_group": "P-1", "property": "vacancy", "of": {"defect": "N vacancy", "site": ["N", "2i", 0.2163, 0.6408, 0.4538], "charge": 0}, "method": {"name": "r²SCAN+rVV10 supercell, relaxed in a fixed cell", "program": "dft", "known_error": "In 25 pure metals the vacancy's energy was 0.3 eV from the measured one on average and up to 1.1 eV off, and five vacancies other than O's in compounds with a gap were 0.2 to 1.1 eV too low; no alloy or metallic compound was checked, and of magnetic compounds only two oxides, whose O vacancies were 0.3 and 0.9 eV too high."}, "notes": ["It is in a supercell of 102 atoms that repeats every 10.0 Å.", "Only the neutral defect was calculated, though in a crystal with a gap a charged one may cost less.", "An element's sites are numbered in the order in which the structure lists them.", "The remaining notes are on the crystal's structure and ground state.", "The gap in r²SCAN+rVV10 is typically 20 to 30% too narrow, by our tests."], "caution": "Some of these results are doubtful; see the notes after them.", "structure": {"cell": {"a": 5.978, "b": 6.793, "c": 10.458, "alpha": 87.25, "beta": 78, "gamma": 77.06}, "sites": [["K", "2i", 0.0198, 0.1759, 0.1774], ["C", "2i", 0.2878, 0.498, 0.3558], ["C", "2i", 0.3309, 0.7847, 0.4787], ["P", "2i", 0.4289, 0.2651, 0.769], ["O", "2i", 0.19, 0.355, 0.3599], ["O", "2i", 0.259, 0.8829, 0.5814], ["O", "2i", 0.3878, 0.7945, 0.9157], ["O", "2i", 0.4078, 0.8861, 0.1632], ["N", "2i", 0.2163, 0.6408, 0.4538], ["N", "2i", 0.4698, 0.5202, 0.2588], ["N", "2i", 0.4767, 0.1942, 0.6109], ["H", "2i", 0.067, 0.6329, 0.5226], ["H", "2i", 0.3845, 0.8009, 0.0094], ["H", "2i", 0.3932, 0.0842, 0.5918], ["H", "2i", 0.4568, 0.9093, 0.8811], ["H", "2i", 0.4846, 0.5895, 0.8133], ["S", "2i", 0.0966, 0.3173, 0.8498]], "relaxed_in": "r²SCAN+rVV10", "starting_structure": "a calculated one from the Materials Project"}, "values": {"formation_energy_with_its_atom_put_in_its_element_eV": 2.57, "the_same_with_no_atom_moved_eV": 7.16, "element_as": "N₂ molecules", "change_of_net_moment_muB": 1.0}, "ground_state": {"method": "r²SCAN+rVV10", "program": "dft", "energy_above_hull_meV_per_atom": 83, "magnetic_order": "none"}, "notes_on_the_results": {"notes": ["Of the sites that DFT relaxed, the cheapest is N1.", "Relaxing moves the nearest atom, H, by 0.38 Å outwards. The distances that shorten by 0.4 Å or more, to under 3.6 Å, are 1 C–C from 2.47 to 1.43 Å, 1 H–O from 2.42 to 1.01 Å, 1 H–K from 3.35 to 2.95 Å, 2 C–N from 2.85 to 2.31 Å, 2 C–O from 3.56 to 2.45 Å, 1 O–O from 3.37 to 2.54 Å and 11 more, which may include new bonds. Further out, 1 C and 1 O move by 0.9 to 1.3 Å.", "The crystal's gap in r²SCAN+rVV10 is 4.24 eV, and the vacancy leaves 1.0 electrons in it, about 2.0 eV above the valence band, and 1.0 empty states in it, about 3.2 eV above the valence band.", "A learned potential (PET-OMat) gave DFT its first guesses. It also pushed the atoms around this vacancy to look for other minima, and the lowest that it reached in that way led DFT to the form that counts. Such a search can miss a still lower one. Also relaxed: N2 from its first guess, 0.44 eV higher (its largest move is H's 1.47 Å, its shortest new contact is C–H at 1.10 Å and its highest filled level lies about 0.8 eV above the valence band); N2 from a pushed guess, 0.48 eV higher (its largest move is O's 0.98 Å, its shortest new contact is H–O at 1.00 Å and its highest filled level lies about 2.2 eV above the valence band); N1 from the undistorted crystal, 0.60 eV higher (its largest move is H's 1.55 Å, its shortest new contact is C–H at 1.10 Å and its highest filled level lies about 0.6 eV above the valence band). A further site was relaxed only with that potential, which can't rule out N3.", "The crystal lies above a mixture that has elemental N, so N's chemical potential in it may be above the element's, which would raise the energy by as much."]}, "run_times": {"this_property": ["The learned potential PET-OMat, relaxations of a supercell with a vacancy (101 atoms, 3 defect positions): 6.0 min on 16 vCPUs (Intel Xeon).", "r²SCAN+rVV10 relaxation in a fixed cell, 11 runs (8 k-points): from 28 s (102 atoms, 7 steps) to 2.9 min (101 atoms, 12 steps) on 16 vCPUs, summing to 13 min.", "r²SCAN+rVV10 single point, 15 runs: from 14 s (34 atoms, 24 k-points) to 72 s (101 atoms, 18 k-points, spin-polarised) on 16 vCPUs, summing to 9.3 min.", "Together these used 7.7 vCPU-hours.", "Its runs, timed or not, include those on the perfect crystal, but not any shared ones behind its element's energy."]}}